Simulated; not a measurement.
{"formula": "Ba2PCl", "space_group": "R-3m", "property": "Seebeck coefficient against doping and temperature", "of": {"carriers": "holes"}, "method": {"name": "Boltzmann equation at a constant relaxation time, on r²SCAN's bands with spin–orbit coupling and without rVV10", "program": "The DFT code and BoltzTraP2 26.3.1", "known_error": "In our only tests with gaps over 1 eV in r²SCAN, on three oxides and TiCoSb, whose gaps reach 2.2 eV, it fell short of all 14 measured coefficients, typically by a third."}, "notes": ["BoltzTraP2 interpolated the bands from 173 k-points that symmetry leaves distinct, and misses further points near the edges by about 1 meV.", "Each mass is that of one parabolic band with as many holes and the same conductivity or Seebeck coefficient. Those are of the holes alone, and count the undoped crystal's own among them.", "The values without an axis are for grains of all orientations side by side.", "While one sign of carrier conducts, the coefficient depends on how the relaxation time changes with energy, and not on its length. The second set of values has scattering in proportion to the density of states, which in doped crystals missed measurements by more, nearly always falling short, and sometimes had the wrong sign.", "Doping only moves the Fermi level in the static crystal's bands, which is crude at 10²¹ per cm³. Phonon drag and polarons are left out, and whether the crystal can be so doped or so heated isn't calculated.", "The remaining notes are on the crystal's structure and ground state.", "The gap in r²SCAN+rVV10 is typically 20 to 30% too narrow, by our tests."], "caution": "Some of these results are doubtful; see the notes after them.", "structure": {"cell": {"a": 4.644, "c": 22.351}, "sites": [["Ba", "6c", 0, 0, 0.2579], ["P", "3a", 0, 0, 0], ["Cl", "3b", 0, 0, 0.5]], "relaxed_in": "r²SCAN+rVV10", "starting_structure": "a measured one from the Crystallography Open Database"}, "values": {"net_doping_per_cm3": [1e+18, 1e+19, 1e+20, 1e+21], "seebeck_coefficient_microvolt_per_K": {"300 K": [740, 542, 345, 157], "600 K": [826, 628, 430, 235], "900 K": [406, 667, 475, 279]}, "seebeck_coefficient_with_scattering_by_density_of_states_microvolt_per_K": {"300 K": [671, 473, 276, 94], "600 K": [788, 589, 392, 203], "900 K": [-681, 560, 461, 270]}, "seebeck_coefficient_by_axis_microvolt_per_K": {"a": {"300 K": [740, 542, 344, 157], "600 K": [827, 629, 431, 237], "900 K": [508, 671, 478, 281]}, "c": {"300 K": [740, 542, 345, 161], "600 K": [816, 618, 420, 223], "900 K": [-122, 632, 454, 256]}}, "conductivity_over_relaxation_time_1e18_per_ohm_m_s": {"300 K": [0.0076, 0.076, 0.75, 6.1], "600 K": [0.0039, 0.039, 0.39, 3.5], "900 K": [0.0039, 0.029, 0.29, 2.7]}, "conductivity_over_relaxation_time_by_axis_1e18_per_ohm_m_s": {"a": {"300 K": [0.01, 0.1, 1.0, 8.2], "600 K": [0.0052, 0.052, 0.52, 4.7], "900 K": [0.0049, 0.039, 0.38, 3.7]}, "c": {"300 K": [0.0026, 0.026, 0.25, 2.0], "600 K": [0.0013, 0.013, 0.13, 1.2], "900 K": [0.0019, 0.0089, 0.087, 0.82]}}, "undoped_seebeck_coefficient_microvolt_per_K": {"900 K": -736}, "undoped_seebeck_coefficient_with_scattering_by_density_of_states_microvolt_per_K": {"900 K": -774}, "undoped_seebeck_coefficient_by_axis_microvolt_per_K": {"a": {"900 K": -704}, "c": {"900 K": -799}}, "undoped_conductivity_over_relaxation_time_1e18_per_ohm_m_s": {"900 K": 0.0077}, "undoped_conductivity_over_relaxation_time_by_axis_1e18_per_ohm_m_s": {"a": {"900 K": 0.0078}, "c": {"900 K": 0.0077}}, "undoped_carriers_of_each_sign_per_cm3": {"900 K": 1.3e+17}, "fermi_level_below_the_valence_band_top_eV": {"300 K": [-0.17, -0.11, -0.05, 0.02], "600 K": [-0.4, -0.28, -0.16, -0.04], "900 K": [-0.65, -0.47, -0.29, -0.11]}, "conductivity_mass_in_electron_masses": {"300 K": [3.7, 3.7, 3.8, 4.6], "600 K": [7.2, 7.2, 7.3, 8.0], "900 K": [9.8, 9.8, 9.9, 10]}, "seebeck_mass_in_electron_masses": {"300 K": [6.7, 6.7, 6.7, 6.5], "600 K": [6.6, 6.6, 6.6, 6.5], "900 K": [6.2, 6.2, 6.2, 6.2]}, "highest_power_factor_over_relaxation_time_1e10_W_per_m_K2_s": {"300 K": 16, "600 K": 20, "900 K": 21}, "doping_at_that_power_factor_per_cm3": {"300 K": 7e+20, "600 K": 1e+21, "900 K": 1e+21}, "seebeck_coefficient_at_that_power_factor_microvolt_per_K": {"300 K": 184, "600 K": 235, "900 K": 279}, "gap_of_these_bands_eV": 1.36}, "ground_state": {"method": "r²SCAN+rVV10", "program": "dft", "energy_above_hull_meV_per_atom": 0, "magnetic_order": "none"}, "notes_on_the_results": {"notes": ["The undoped crystal's own electrons and holes change the coefficient by 10 μV/K or more up to 10¹⁸ per cm³ at 900 K, and the second set's often at heavier doping and lower temperature too. Those values hang on the gap, and on giving electrons and holes the same relaxation time. r²SCAN usually makes a gap too narrow. HSE06 gives these bands a gap of 1.81 eV.", "The bands have a gap of 1.36 eV, against a gap of 1.38 eV without spin–orbit coupling.", "Within 0.3 eV of their top, the valence bands have maxima at the zone-boundary point k = (0, 0.5, 1) (3 valleys), at Γ (one valley, 0.08 eV lower), at Γ (one valley, 0.12 eV lower) and at the zone-boundary point k = (0, 0.5, 1) (3 valleys, 0.12 eV lower). Here k is in the reciprocal axes of the conventional cell. Valleys with a barrier of under 15 meV between them count as one.", "The undoped values hang on the gap, and the coefficient above all on the assumption that electrons and holes have the same relaxation time. At 300 and 600 K the gap is too wide for the sums to give them.", "The highest power factor is sought among the dopings of 10¹⁷ to 10²¹ per cm³ that give the coefficient the carriers' own sign, and leave the Fermi level within 0.5 eV of the gap. At 600 and 900 K it is still rising at one of those limits."]}, "run_times": {"this_property": ["r²SCAN single point, 2 runs (4 atoms): 4 s (64 k-points) and 6 s (256 k-points) on 4 vCPUs (AMD EPYC).", "r²SCAN single point with band energies, 2 runs (4 atoms, 64 k-points): 4 s (bands at 48 k-points) and 4 s (bands at 6 k-points) on 4 vCPUs (AMD EPYC).", "r²SCAN+SOC single point with band energies (4 atoms, 64 k-points, bands at 35 k-points): 13 s on 4 vCPUs (AMD EPYC).", "r²SCAN+SOC single point with band energies, 2 runs (4 atoms, 64 k-points): 8 s (bands at 78 k-points) and 8 s (bands at 88 k-points) on 16 vCPUs (AMD EPYC).", "BoltzTraP2, band interpolation and Boltzmann transport (4 atoms, 4 bands, 173 irreducible k-points): 5 s on 4 vCPUs (AMD EPYC).", "BoltzTraP2, band interpolation and search for valleys (4 atoms, 4 bands, 173 irreducible k-points): 3 s on 4 vCPUs (AMD EPYC).", "Together these used 6.9 vCPU-minutes."]}}